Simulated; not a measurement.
{"material": "Mg₂La on AlGaN₂(000-1)", "family": "contacts to nitride semiconductors", "design": {"semiconductor": "AlGaN2", "face": "(000-1)", "contact": "Mg2La"}, "name": "Mg₂La on AlGaN₂(000-1)", "semiconductor": "AlGaN2", "semiconductor_face": "(000-1)", "contact": "Mg2La", "contact_structure": "relaxed from COD 2206344", "contact_space_group": "Fd-3m", "spin": "none, so any magnetic order is left out", "terminating_element": null, "segregated_element": null, "method": "Periodic cells of alternating semiconductor and contact, each with two interfaces and its own orientation of the contact, which takes the strain. The learned potential PET-MAD chose each cell's endings and arrangement. Our DFT code then relaxed all but the semiconductor's middle in r²SCAN (PAW, 480 eV). A barrier joins r²SCAN's Fermi level to the bulk's HSE06 band edges through the electrostatic potential in that middle, with spin–orbit coupling in the valence edge. It is the named face's, and the interface energy is the mean of that face's and the opposite one's. The interface energy is against the bulk semiconductor and the strained contact, whose strain energy is the learned potential's, at the chemical potentials given, which are in the middle of any range that is left free, and against the pure element for any added atoms. That with no reservoir has each cell at the potentials that favour it least, of those that the two crystals allow with the difference between the two mixed elements held as given. A relaxation has settled once its forces are under 0.12 eV/Å and the next step promises under 0.03 eV, or once they are under 0.35 eV/Å and two steps have gained under 0.03 eV.", "check_against_measurements": {"summary": "This method failed its comparison with measurements on such contacts. Against published electron barriers of 13 contacts on GaN and AlN, it was 1.16 eV off (root mean square), though studies of n-type and p-type layers differ by more than that among themselves. Within one study, the difference between two contacts was 1.00 eV off, which is worse than the 0.42 eV of predicting none. AlGaN₂, BN, most compounds and interface energies are unchecked. That comparison came before the search was made to favour stoichiometric faces, and a rerun of most of its cases was still worse than predicting none. The calculated gaps of GaN and AlN are 3.15 and 5.61 eV, against a measured 3.43 (Liu et al., MRS Proceedings) and 6.02 (Physical Review B 82, 075208, 2010). So these values are this method's, and aren't known to be a real contact's.", "properties": {}}, "notes": ["across this face the ordered alloy is a stack of pure planes, and each face is tried with only three of its four endings, so which parent compound's layer the contact meets, and a surplus of up to a plane, needn't be a preference", "on this polar face the barrier is rough, as the potential's slope in the semiconductor's middle is followed in a straight line to the face", "every interface is clean and at 0 K; the search lets the outer 3 to 4 Å of each crystal mix, which for a reactive metal can take up most or all of the contact, as that may be only 11 Å thick", "the search is short and can miss the lowest arrangement, and the barriers have no image lowering or band bending", "the k-mesh is shifted to leave out the zone's centre, so states at a band's very edge aren't sampled; a negative barrier means that the Fermi level lies in the band, and its size is rough", "VASP supplied the band edges' small steps from the k-mesh to the true extrema, and the spin–orbit shift", "the two mixed elements' chemical potentials differ as the energies of formation of AlN and GaN do, or as nearly as the contact allows", "in choosing the cells, any more or less N than a stoichiometric face has was priced at whichever end of the semiconductor's range of chemical potentials favours it least", "AlGaN₂ is an ordered crystal, which stands for the alloy with equal parts", "the search could add or remove outer atoms, so the element that meets the contact needn't be the one that usually ends this face"], "caution": "Some of these results are doubtful; see the notes after them.", "electron_barrier_eV": 2.22, "hole_barrier_eV": 1.97, "hse06_band_gap_eV": 4.18, "interface_energy_J_per_m2": 0.03, "interface_energy_with_no_reservoir_J_per_m2": 0.5, "values_are": "means over the cells", "cells_without_a_result": 0, "barrier_standard_error_eV": 0.87, "barrier_standard_error_is": "from these cells' scatter", "chemical_potentials_against_the_elements_eV": {"Al": -2.6, "Ga": -0.65, "N": -0.65, "Mg": -0.12, "La": -0.23}, "cells": [{"contact_face": "(111)", "contact_strains_percent": [1.2, 1.2], "area_angstrom2": 34.3, "formula": "Al16Ga16La8Mg11N35", "electron_barrier_eV": 1.34, "hole_barrier_eV": 2.84, "interface_energy_J_per_m2": -0.15, "rough_electron_barrier_at_the_opposite_face_eV": 2.15, "k_mesh": [6, 6, 1], "largest_force_eV_per_angstrom": 0.09, "relaxation_settled": true, "thickest_mixed_layer_angstrom": 1.8, "contact_atoms": 19, "contact_atoms_over_3.6_angstrom_from_the_semiconductors": 10, "structure_from_the_learned_potential": {"lattice_angstrom": [[6.291, 0.0, 0.0], [3.145, 5.448, 0.0], [-0.273, 1.808, 36.564]], "species": ["Mg", "La", "La", "N", "N", "Mg", "Mg", "La", "N", "La", "Ga", "N", "N", "N", "Ga", "N", "Ga", "Ga", "Al", "Al", "Al", "Al", "N", "N", "N", "N", "Ga", "Ga", "Ga", "Ga", "N", "N", "N", "N", "Al", "Al", "Al", "Al", "N", "N", "N", "N", "Ga", "Ga", "Ga", "Ga", "N", "N", "N", "N", "Al", "Al", "Al", "Al", "N", "N", "N", "N", "Ga", "Ga", "Ga", "Ga", "N", "N", "N", "N", "Al", "Al", "Al", "Al", "N", "N", "N", "N", "La", "Mg", "La", "Mg", "Mg", "Mg", "La", "Mg", "La", "Mg", "Mg", "Mg"], "cartesian_positions_angstrom": [[4.966, 0.92, -13.884], [4.954, 4.572, -13.91], [1.864, 2.691, -13.411], [1.992, 0.779, -12.058], [3.689, 3.507, -12.187], [5.25, 2.664, -11.157], [6.616, 5.215, -11.046], [3.394, 5.39, -10.751], [4.526, 1.147, -9.96], [2.3, 2.513, -10.188], [4.655, 0.947, -8.05], [4.78, 2.726, -7.27], [3.182, -0.034, -7.257], [1.561, 2.682, -7.372], [6.269, 3.672, -8.171], [3.084, 5.517, -7.27], [3.169, 3.662, -7.418], [1.592, 0.765, -8.002], [-0.017, 0.052, -5.346], [7.82, 2.694, -5.404], [6.301, 5.436, -5.389], [4.766, 2.707, -5.358], [4.708, 0.914, -4.796], [6.302, 3.626, -4.804], [1.573, 0.903, -4.822], [3.138, 3.631, -4.919], [4.718, 0.908, -2.846], [6.291, 3.632, -2.846], [1.573, 0.908, -2.846], [3.145, 3.632, -2.846], [0.0, 0.0, -2.178], [7.864, 2.724, -2.178], [6.291, 5.448, -2.178], [4.718, 2.724, -2.178], [0.0, 0.0, -0.286], [7.864, 2.724, -0.286], [6.291, 5.448, -0.286], [4.718, 2.724, -0.286], [4.718, 0.908, 0.286], [6.291, 3.632, 0.286], [1.573, 0.908, 0.286], [3.145, 3.632, 0.286], [4.718, 0.908, 2.252], [6.291, 3.632, 2.252], [1.573, 0.908, 2.252], [3.145, 3.632, 2.252], [0.0, 0.0, 2.919], [7.864, 2.724, 2.919], [6.291, 5.448, 2.919], [4.718, 2.724, 2.919], [0.001, 0.0, 4.807], [7.865, 2.725, 4.806], [6.292, 5.448, 4.807], [4.72, 2.725, 4.807], [4.718, 0.908, 5.392], [6.291, 3.632, 5.394], [1.573, 0.908, 5.391], [3.146, 3.631, 5.393], [1.572, 0.909, 7.34], [6.293, 3.635, 7.343], [4.718, 0.907, 7.342], [3.144, 3.635, 7.343], [6.289, 0.0, 8.025], [3.147, 0.001, 8.025], [7.864, 2.727, 8.024], [4.718, 2.725, 8.023], [3.113, 0.023, 9.895], [0.034, 0.022, 9.896], [1.574, 2.688, 9.894], [4.72, 2.726, 9.89], [1.572, 0.911, 10.492], [4.718, 0.908, 10.592], [6.293, 3.636, 10.592], [3.144, 3.635, 10.592], [7.864, 4.536, 12.351], [1.572, 0.905, 12.575], [4.717, 2.722, 12.878], [0.054, 0.017, 15.177], [1.575, 2.664, 15.18], [3.109, 0.023, 15.183], [4.721, 2.721, 16.968], [7.879, 4.532, 17.645], [1.58, 0.899, 18.343], [3.168, 3.612, 20.125], [4.726, 0.926, 20.118], [6.268, 3.611, 20.111]]}, "structure_relaxed_in_r2scan": {"lattice_angstrom": [[6.291, 0.0, 0.0], [3.145, 5.448, 0.0], [-0.605, 2.134, 36.835]], "species": ["Mg", "La", "La", "N", "N", "Mg", "Mg", "La", "N", "La", "Ga", "N", "N", "N", "Ga", "N", "Ga", "Ga", "Al", "Al", "Al", "Al", "N", "N", "N", "N", "Ga", "Ga", "Ga", "Ga", "N", "N", "N", "N", "Al", "Al", "Al", "Al", "N", "N", "N", "N", "Ga", "Ga", "Ga", "Ga", "N", "N", "N", "N", "Al", "Al", "Al", "Al", "N", "N", "N", "N", "Ga", "Ga", "Ga", "Ga", "N", "N", "N", "N", "Al", "Al", "Al", "Al", "N", "N", "N", "N", "La", "Mg", "La", "Mg", "Mg", "Mg", "La", "Mg", "La", "Mg", "Mg", "Mg"], "cartesian_positions_angstrom": [[5.331, 0.579, -14.551], [5.313, 4.209, -13.514], [2.358, 2.286, -13.675], [1.998, 0.632, -12.115], [3.618, 3.42, -12.114], [4.712, 2.966, -10.352], [6.088, 5.346, -10.358], [2.929, 5.584, -11.257], [4.444, 1.075, -9.833], [1.772, 2.616, -10.32], [4.655, 0.95, -7.933], [4.707, 2.755, -7.224], [3.118, 0.004, -7.224], [1.583, 2.724, -7.425], [6.24, 3.667, -7.956], [3.077, 5.493, -7.227], [3.214, 3.734, -7.994], [1.524, 0.806, -7.995], [-0.023, 0.017, -5.359], [7.862, 2.728, -5.445], [6.276, 5.453, -5.356], [4.709, 2.739, -5.356], [4.699, 0.922, -4.786], [6.299, 3.63, -4.809], [1.559, 0.925, -4.811], [3.126, 3.64, -4.811], [4.718, 0.908, -2.846], [6.291, 3.632, -2.846], [1.573, 0.908, -2.846], [3.145, 3.632, -2.846], [0.0, 0.0, -2.178], [7.864, 2.724, -2.178], [6.291, 5.448, -2.178], [4.718, 2.724, -2.178], [0.0, 0.0, -0.286], [7.864, 2.724, -0.286], [6.291, 5.448, -0.286], [4.718, 2.724, -0.286], [4.718, 0.908, 0.286], [6.291, 3.632, 0.286], [1.573, 0.908, 0.286], [3.145, 3.632, 0.286], [4.718, 0.908, 2.252], [6.291, 3.632, 2.252], [1.573, 0.908, 2.252], [3.145, 3.632, 2.252], [0.0, 0.0, 2.919], [7.864, 2.724, 2.919], [6.291, 5.448, 2.919], [4.718, 2.724, 2.919], [-0.0, 0.001, 4.807], [7.863, 2.724, 4.807], [6.29, 5.448, 4.808], [4.717, 2.724, 4.808], [4.717, 0.908, 5.389], [6.29, 3.633, 5.389], [1.572, 0.908, 5.39], [3.144, 3.633, 5.389], [1.572, 0.909, 7.347], [6.293, 3.635, 7.344], [4.717, 0.905, 7.344], [3.14, 3.635, 7.344], [6.287, -0.0, 8.014], [3.147, -0.001, 8.014], [7.862, 2.727, 8.014], [4.716, 2.725, 8.006], [3.112, 0.019, 9.903], [0.032, 0.02, 9.904], [1.571, 2.686, 9.902], [4.715, 2.724, 9.879], [1.572, 0.908, 10.476], [4.717, 0.908, 10.568], [6.289, 3.631, 10.567], [3.143, 3.633, 10.568], [7.861, 4.534, 12.365], [1.59, 0.91, 12.564], [4.737, 2.722, 12.892], [0.084, 0.02, 15.13], [1.609, 2.653, 15.142], [3.12, 0.03, 15.148], [4.764, 2.712, 16.788], [7.903, 4.53, 17.561], [1.622, 0.887, 18.437], [3.183, 3.609, 19.951], [4.765, 0.871, 19.987], [6.349, 3.61, 19.998]]}}, {"contact_face": "(111)", "contact_strains_percent": [1.2, 1.2], "area_angstrom2": 34.3, "formula": "Al15Ga17La5Mg12N34", "electron_barrier_eV": 3.09, "hole_barrier_eV": 1.1, "interface_energy_J_per_m2": 0.21, "rough_electron_barrier_at_the_opposite_face_eV": 0.33, "k_mesh": [6, 6, 1], "largest_force_eV_per_angstrom": 0.108, "relaxation_settled": true, "thickest_mixed_layer_angstrom": 1.5, "contact_atoms": 17, "contact_atoms_over_3.6_angstrom_from_the_semiconductors": 9, "structure_from_the_learned_potential": {"lattice_angstrom": [[6.291, 0.0, 0.0], [3.145, 5.448, 0.0], [3.278, 2.4, 35.149]], "species": ["La", "Mg", "La", "N", "N", "Ga", "Mg", "Mg", "Ga", "Ga", "N", "N", "N", "N", "Ga", "Ga", "Al", "Al", "Al", "Al", "N", "N", "N", "N", "Ga", "Ga", "Ga", "Ga", "N", "N", "N", "N", "Al", "Al", "Al", "Al", "N", "N", "N", "N", "Ga", "Ga", "Ga", "Ga", "N", "N", "N", "N", "Al", "Al", "Al", "Al", "N", "N", "N", "N", "Ga", "Ga", "Ga", "Ga", "N", "N", "N", "N", "Al", "Al", "Mg", "Al", "N", "N", "N", "N", "Mg", "La", "Mg", "Mg", "Mg", "La", "Mg", "La", "Mg", "Mg", "Mg"], "cartesian_positions_angstrom": [[3.962, 3.571, -13.316], [7.148, 1.851, -12.707], [3.718, -0.012, -11.763], [2.97, 2.237, -11.802], [6.198, 3.256, -11.483], [6.535, 0.088, -10.279], [7.942, 2.712, -10.298], [4.599, 2.755, -10.358], [1.518, 0.856, -8.067], [4.76, 0.862, -8.121], [7.904, 2.699, -7.321], [4.687, 2.689, -7.315], [3.143, 0.048, -7.324], [6.27, -0.001, -7.224], [6.292, 3.634, -7.506], [3.16, 3.699, -8.06], [-0.003, -0.001, -5.364], [7.902, 2.703, -5.374], [6.295, 5.492, -5.379], [4.687, 2.699, -5.375], [4.716, 0.908, -4.805], [6.293, 3.633, -4.907], [1.575, 0.908, -4.813], [3.149, 3.627, -4.81], [4.718, 0.908, -2.846], [6.291, 3.632, -2.846], [1.573, 0.908, -2.846], [3.145, 3.632, -2.846], [0.0, 0.0, -2.178], [7.864, 2.724, -2.178], [6.291, 5.448, -2.178], [4.718, 2.724, -2.178], [0.0, 0.0, -0.286], [7.864, 2.724, -0.286], [6.291, 5.448, -0.286], [4.718, 2.724, -0.286], [4.718, 0.908, 0.286], [6.291, 3.632, 0.286], [1.573, 0.908, 0.286], [3.145, 3.632, 0.286], [4.718, 0.908, 2.252], [6.291, 3.632, 2.252], [1.573, 0.908, 2.252], [3.145, 3.632, 2.252], [0.0, 0.0, 2.919], [7.864, 2.724, 2.919], [6.291, 5.448, 2.919], [4.718, 2.724, 2.919], [0.002, 0.002, 4.819], [7.863, 2.724, 4.828], [6.291, 5.448, 4.809], [4.721, 2.725, 4.819], [4.712, 0.904, 5.402], [6.286, 3.643, 5.385], [1.58, 0.898, 5.386], [3.151, 3.635, 5.364], [3.136, 3.627, 7.322], [6.303, 3.648, 7.359], [1.592, 0.912, 7.359], [4.7, 0.898, 7.371], [7.863, 2.725, 7.92], [0.006, -0.001, 7.982], [4.72, 2.731, 7.982], [6.285, 5.446, 8.14], [3.121, 5.425, 9.84], [4.684, 2.715, 9.84], [1.615, 2.749, 9.944], [3.168, 0.013, 10.103], [4.789, 0.95, 10.537], [3.254, 3.696, 10.539], [1.492, 0.779, 10.757], [6.138, 3.628, 10.757], [6.313, 1.829, 11.83], [4.401, 4.356, 12.355], [2.545, 1.515, 14.784], [7.29, 4.181, 14.792], [5.683, 1.47, 14.83], [4.086, 4.188, 16.666], [7.245, 2.37, 17.311], [4.102, 0.555, 17.83], [0.964, 0.566, 19.774], [5.653, 3.283, 19.789], [2.524, 3.291, 19.864]]}, "structure_relaxed_in_r2scan": {"lattice_angstrom": [[6.291, 0.0, 0.0], [3.145, 5.448, 0.0], [3.305, 2.436, 35.214]], "species": ["La", "Mg", "La", "N", "N", "Ga", "Mg", "Mg", "Ga", "Ga", "N", "N", "N", "N", "Ga", "Ga", "Al", "Al", "Al", "Al", "N", "N", "N", "N", "Ga", "Ga", "Ga", "Ga", "N", "N", "N", "N", "Al", "Al", "Al", "Al", "N", "N", "N", "N", "Ga", "Ga", "Ga", "Ga", "N", "N", "N", "N", "Al", "Al", "Al", "Al", "N", "N", "N", "N", "Ga", "Ga", "Ga", "Ga", "N", "N", "N", "N", "Al", "Al", "Mg", "Al", "N", "N", "N", "N", "Mg", "La", "Mg", "Mg", "Mg", "La", "Mg", "La", "Mg", "Mg", "Mg"], "cartesian_positions_angstrom": [[3.882, 3.522, -13.413], [7.128, 1.884, -12.772], [3.733, -0.066, -12.011], [3.012, 2.198, -11.787], [6.266, 3.255, -11.369], [6.476, 0.06, -10.251], [7.957, 2.688, -10.311], [4.59, 2.703, -10.406], [1.51, 0.861, -8.069], [4.772, 0.881, -8.103], [7.888, 2.706, -7.316], [4.703, 2.704, -7.292], [3.148, 0.055, -7.325], [6.274, -0.014, -7.218], [6.29, 3.651, -7.6], [3.163, 3.678, -8.058], [-0.004, -0.001, -5.367], [7.888, 2.711, -5.381], [6.293, 5.489, -5.389], [4.698, 2.711, -5.373], [4.715, 0.913, -4.805], [6.294, 3.641, -4.871], [1.574, 0.912, -4.813], [3.146, 3.626, -4.808], [4.718, 0.908, -2.846], [6.291, 3.632, -2.846], [1.573, 0.908, -2.846], [3.145, 3.632, -2.846], [0.0, 0.0, -2.178], [7.864, 2.724, -2.178], [6.291, 5.448, -2.178], [4.718, 2.724, -2.178], [0.0, 0.0, -0.286], [7.864, 2.724, -0.286], [6.291, 5.448, -0.286], [4.718, 2.724, -0.286], [4.718, 0.908, 0.286], [6.291, 3.632, 0.286], [1.573, 0.908, 0.286], [3.145, 3.632, 0.286], [4.718, 0.908, 2.252], [6.291, 3.632, 2.252], [1.573, 0.908, 2.252], [3.145, 3.632, 2.252], [0.0, 0.0, 2.919], [7.864, 2.724, 2.919], [6.291, 5.448, 2.919], [4.718, 2.724, 2.919], [0.003, 0.002, 4.823], [7.863, 2.725, 4.832], [6.29, 5.449, 4.812], [4.72, 2.727, 4.823], [4.712, 0.906, 5.394], [6.287, 3.644, 5.38], [1.58, 0.901, 5.38], [3.151, 3.637, 5.36], [3.138, 3.63, 7.322], [6.306, 3.651, 7.359], [1.595, 0.916, 7.359], [4.701, 0.901, 7.37], [7.868, 2.729, 7.922], [0.009, 0.003, 7.972], [4.723, 2.734, 7.972], [6.287, 5.448, 8.127], [3.127, 5.434, 9.834], [4.694, 2.721, 9.834], [1.621, 2.756, 9.951], [3.171, 0.018, 10.095], [4.792, 0.955, 10.516], [3.265, 3.705, 10.53], [1.493, 0.791, 10.748], [6.146, 3.628, 10.748], [6.325, 1.841, 11.828], [4.4, 4.362, 12.336], [2.529, 1.522, 14.79], [7.296, 4.152, 14.781], [5.68, 1.469, 14.836], [4.12, 4.207, 16.664], [7.212, 2.343, 17.323], [4.005, 0.472, 17.78], [0.926, 0.554, 19.796], [5.617, 3.262, 19.801], [2.503, 3.275, 19.875]]}}], "notes_on_the_results": {"notes": ["in cell 2 one or more of the contact's atoms have at least four N neighbours, as in their nitride, which the mixed layer's thickness can miss; the barrier is that of this reacted interface", "in cell 1 the two interfaces together hold much more N than the semiconductor's formula gives, as the search could add and remove atoms; a real contact with less N to draw on could have another barrier", "in 1 of its 2 cells the two crystals have mixed, so the interface isn't abrupt: the barrier there is that of the mixed layer found, and not of the contact's own crystal and face, and the interface energy includes the heat of that reaction, as far as this thin cell and short search let it go", "the search could add or remove atoms at the chemical potentials given, as if from a reservoir, and the interface energy includes what that gained; had the two crystals been their only source, with pure elements left over or the alloy's proportions shifted, the same cells would give 0.50 J/m², or less if those elements reacted in turn"]}, "run_times": ["structure search with the learned potential PET-MAD, 2 runs (83 to 86 atoms): 454 to 459 s each on 16 vCPUs (AMD EPYC).", "r²SCAN relaxation in our DFT code, 2 runs (83 to 86 atoms): 160 to 474 s each on 16 vCPUs (Intel Xeon).", "r²SCAN single point in our DFT code (86 atoms): 378 s on 16 vCPUs (Intel Xeon).", "r²SCAN single point in our DFT code (83 atoms): 117 s on 16 vCPUs (Intel Xeon)."]}